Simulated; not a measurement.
{"formula": "CaAl4Te7", "space_group": "Pmn2_1", "property": "electric field gradients and quadrupole couplings", "method": {"name": "r²SCAN+rVV10", "program": "dft", "known_error": "In our tests on 74 crystals, 83 quadrupole couplings of various elements lay typically 10% from the measured ones, and within 25% four times in five, though small ones can be far off."}, "notes": ["The gradients are for atoms at rest. Vzz is the tensor's principal value of largest size. A coupling is the size of eQVzz/h, for the isotope's tabulated quadrupole moment Q (Stone, IAEA, INDC(NDS)-0833, 2021). A site's number counts its element's sites in the structure's order.", "Spin–orbit coupling is left out, which can move the gradients at and beside Te. In our tests it moved some heavy elements' by next to nothing, and Bi's in Bi₂Se₃ by over half.", "The remaining notes are on the crystal's structure and ground state.", "The gap in r²SCAN+rVV10 is typically 20 to 30% too narrow, by our tests.", "With spin–orbit coupling a gap in r²SCAN+rVV10 is usually too narrow, so it needn't be nearer the real one than the gap without."], "caution": "Some of these results are doubtful; see the notes after them.", "structure": {"cell": {"a": 17.007, "b": 7.029, "c": 6.906}, "sites": [["Ca", "2a", 0, 0.0642, 0], ["Al", "4b", 0.1212, 0.6464, 0.1997], ["Al", "4b", 0.2494, 0.8417, 0.7089], ["Te", "2a", 0, 0.8105, 0.3619], ["Te", "4b", 0.1133, 0.7179, 0.8295], ["Te", "4b", 0.1146, 0.2921, 0.3098], ["Te", "4b", 0.2451, 0.2023, 0.8231]], "relaxed_in": "r²SCAN+rVV10", "starting_structure": "a calculated one from the Alexandria database"}, "values": {"sites": {"Ca": {"Vzz_1e21_V_per_m2": -1.73, "asymmetry": 0.87, "isotope": "43Ca", "quadrupole_coupling_size_MHz": 1.7, "highest_NQR_line_MHz": 0.335}, "Al1": {"Vzz_1e21_V_per_m2": 0.91, "asymmetry": 0.84, "Vzz_axis": "at 59° to its shortest bond (to Te)", "isotope": "27Al", "quadrupole_coupling_size_MHz": 3.23, "highest_NQR_line_MHz": 0.877}, "Al2": {"Vzz_1e21_V_per_m2": -1.61, "asymmetry": 0.13, "Vzz_axis": "at 25° to its shortest bond (to Te)", "isotope": "27Al", "quadrupole_coupling_size_MHz": 5.69, "highest_NQR_line_MHz": 1.7}, "Te1": {"Vzz_1e21_V_per_m2": -27.5, "asymmetry": 0.8}, "Te2": {"Vzz_1e21_V_per_m2": -25.0, "asymmetry": 0.93}, "Te3": {"Vzz_1e21_V_per_m2": -25.6, "asymmetry": 0.6}, "Te4": {"Vzz_1e21_V_per_m2": -21.0, "asymmetry": 0.15}}}, "ground_state": {"method": "r²SCAN+rVV10", "program": "dft", "energy_above_hull_meV_per_atom": 59, "magnetic_order": "none"}, "notes_on_the_results": {"notes": ["By Löwdin's projections, Al1's p orbital along the axis of Vzz holds 0.60 electrons, and the two across it 0.63 each on average; Al2's p orbital along the axis of Vzz holds 0.65 electrons, and the two across it 0.59 each on average. These counts move charge from anions to cations, so they compare only between sites with like neighbours, and to about 0.03 electron. In our tests an imbalance of under 0.2 electron followed the gradient poorly.", "Where the asymmetry is near 1, Vzz's sign and axis say little.", "The remaining notes are on the crystal's structure and ground state.", "The ground state's band edges weren't searched for again with spin–orbit coupling, so its gap with that may be too wide."]}, "run_times": {"this_property": ["r²SCAN+rVV10 single point with electric field gradients (24 atoms, 60 k-points): 42 s on 16 vCPUs (Intel Xeon).", "r²SCAN+rVV10 single point (24 atoms, 60 k-points): 25 s on 16 vCPUs (AMD EPYC).", "Together these used 18 vCPU-minutes."]}}